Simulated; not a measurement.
{"formula": "LiTaO3", "space_group": "Pnma", "property": "elastic stiffness", "method": {"name": "r²SCAN, from the stresses under strains of about 1% with the atoms relaxed, at 0 K", "program": "dft", "known_error": "In our tests of r²SCAN on semiconductors and insulators without moments, the bulk modulus was typically 6% from the measured one (167 crystals), and the shear modulus 4%, mostly too high (57)."}, "notes": ["The constants are the independent ones, in Voigt's notation, with x along a and y in the plane of a and b.", "The first three moduli are a polycrystal's, as Hill's means of Reuss's and Voigt's bounds, and they give the sound speeds and the Debye temperature. The hydrostatic bulk modulus is a single crystal's, in the limit of zero pressure. The minimum conductivity is Cahill's estimate of what vibrations alone would carry in the same solid fully disordered, at high temperature, and isn't the crystal's.", "An elastically stable crystal can still have unstable vibrations.", "The values leave out spin–orbit coupling.", "The remaining notes are on the crystal's structure and ground state.", "In a wide-gap oxide of Ti, V, Nb, Ta, Mo or W, the gap in r²SCAN is typically 0 to 15% below the measured edge of absorption, by our tests."], "caution": "Some of these results are doubtful; see the notes after them.", "values": {"bulk_modulus_GPa": 87.8, "shear_modulus_GPa": 77.1, "young_modulus_GPa": 179, "poisson_ratio": 0.16, "elastically_stable": true, "elastic_constants_GPa": {"C11": 471, "C12": 21.9, "C13": 90.7, "C22": 57.7, "C23": 37.4, "C33": 264, "C44": 70.1, "C55": 148, "C66": 41.7}, "density_g_per_cm3": 7.73, "hydrostatic_bulk_modulus_GPa": 54.3, "bulk_modulus_bounds_GPa": [54.3, 121], "shear_modulus_bounds_GPa": [59.3, 94.9], "universal_anisotropy_index": 4.2, "bulk_over_shear_modulus": 1.14, "young_moduli_along_x_y_z_GPa": [438, 52.2, 227], "linear_compressibilities_along_x_y_z_per_TPa": [1.16, 16.2, 1.1], "longitudinal_sound_speed_km_per_s": 4.97, "transverse_sound_speed_km_per_s": 3.16, "mean_sound_speed_km_per_s": 3.47, "debye_temperature_K": 478, "minimum_lattice_thermal_conductivity_W_per_m_K": 1.3}, "measured": ["Measured on LiTaO3 (trigonal, R3c): Debye temperature 527.6 K (298 K, from elastic constants, Hill average of measured adiabatic single-crystal elastic constants).", "Measured on LiTaO3 (R3c): Debye temperature 452 K (single crystal, diffraction).", "Measured on LiTaO3 (trigonal, R3c): Poisson's ratio 0.207 (298 K, Hill average of measured adiabatic single-crystal elastic constants).", "Measured on LiTaO3 (trigonal, R3c): Poisson's ratio 0.207 (298 K, Hill average of single-crystal elastic constants).", "Measured on LiTaO3 (R3c): Young's modulus 200 GPa (approximate value).", "Measured on LiTaO3 (trigonal, R3c): bulk modulus 126.36 GPa (298 K, adiabatic, Hill average of single-crystal elastic constants).", "Measured on LiTaO3 (R3c): bulk modulus 125.9 GPa (single crystal, 298 K, constant E, Reuss value from measured single-crystal elastic constants).", "Measured on LiTaO3 (R3c): bulk modulus 124.6 GPa (single crystal, 298 K, constant E, Reuss value from measured single-crystal elastic constants).", "Measured on LiTaO3 (R3c): density 7.458 g/cm³ (single crystal, near-stoichiometric composition).", "Measured on LiTaO3 (R3c): density 7.5 g/cm³ (single crystal).", "Measured on LiTaO3 (R3c): density 7.45 g/cm³ (single crystal, trigonal 3m).", "Measured on LiTaO3 (R3c): longitudinal speed of sound 6.19 km/s.", "Measured on LiTaO3 (R3c): longitudinal speed of sound 6.16 km/s.", "Measured on LiTaO3 (R3c): longitudinal speed of sound 6.19 km/s (acoustic velocity for backward Brillouin scattering).", "Measured on LiTaO3 (trigonal, R3c): shear modulus 92.02 GPa (298 K, Hill average of single-crystal elastic constants).", "Measured on LiTaO3 (trigonal, R3c): shear modulus 92.02 GPa (298 K, Hill average of measured adiabatic single-crystal elastic constants).", "Measured on LiTaO3 (trigonal, R3c): transverse speed of sound 3.514 km/s (298 K, Hill average of single-crystal elastic constants).", "Measured on LiTaO3 (trigonal, R3c): transverse speed of sound 3.514 km/s (298 K, Hill average of measured adiabatic single-crystal elastic constants)."], "structure": {"cell": {"a": 5.076, "b": 8.498, "c": 4.701}, "sites": [["Li", "4a", 0, 0, 0], ["Ta", "4c", 0.0565, 0.25, 0.4431], ["O", "4c", 0.3918, 0.25, 0.6924], ["O", "8d", 0.2022, 0.6023, 0.7068]], "relaxed_in": "r²SCAN", "starting_structure": "a calculated one from the Materials Project"}, "ground_state": {"method": "r²SCAN", "program": "dft", "energy_above_hull_meV_per_atom": 111, "magnetic_order": "none"}, "notes_on_the_results": {"notes": ["The crystal is so anisotropic that its polycrystal's moduli are only a rough guide.", "The remaining notes are on the crystal's structure and ground state.", "The crystal lies 111 meV per atom above another structure of this formula, a measured one (COD 2101846) in space group R3c."]}, "run_times": {"this_property": ["r²SCAN relaxation in a fixed cell for the elastic constants, 7 runs (20 atoms, 90 k-points): from 5 s (2 steps) to 65 s (7 steps) on 16 vCPUs, summing to 3.6 min."]}}